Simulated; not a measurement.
{"formula": "Tl2Ge2O7", "space_group": "Fd-3m", "property": "relaxed structure and formation energy", "method": {"name": "r²SCAN", "program": "our DFT code", "known_error": "On oxides and halides in our tests, it missed measured formation enthalpies by 0.07 eV per atom and volumes by 1% on average. Its competing phases and elements may have used any of our builds. Put on one zero, their energies agreed within 0.13 meV per atom in nine of ten, but about one magnetic run in fifty ended in another state."}, "notes": ["A learned potential took the relaxation's first steps, and DFT finished it. No distortion of lower symmetry was looked for, except any that an order of spins or orbitals brings, so the crystal may be unstable against one.", "The values with spin–orbit coupling rest on a further run, with no atom moved. All the others leave it out. In our tests on six compounds, our DFT code and VASP differed by 0.01 eV per atom on average in the coupling's effect on the formation energy.", "The hull is built from a list of measured and predicted phases of these elements, in the same method. Most of those were relaxed by a learned potential and then loosely by DFT, which in a few left the potential's cell as it was.", "Without spin–orbit coupling, which lowers free atoms of Tl, Pb, Bi and Po, the cohesive energy is too high.", "A label such as O1 counts that element's sites, in the structure's order.", "The formation energy is relative to hcp Tl, diamond Ge and O₂ molecules.", "The relaxed crystal is itself among the listed phases, one from the Materials Project."], "caution": "Some of these results are doubtful; see the notes after them.", "structure": {"origin_choice": 2, "cell": {"a": 9.916}, "sites": [["Tl", "16c", 0, 0, 0], ["Ge", "16d", 0.5, 0.5, 0.5], ["O", "8a", 0.125, 0.125, 0.125], ["O", "48f", 0.4258, 0.125, 0.125]], "relaxed_in": "r²SCAN", "before_relaxation": {"source": "a calculated one from the Materials Project", "space_group": "Fd-3m", "origin_choice": 2, "cell": {"a": 9.928}, "sites": [["Tl", "16c", 0, 0, 0], ["Ge", "16d", 0.5, 0.5, 0.5], ["O", "8a", 0.125, 0.125, 0.125], ["O", "48f", 0.4258, 0.125, 0.125]]}}, "values": {"formation_energy_eV_per_atom": -1.352, "energy_above_hull_meV_per_atom": 0, "cohesive_energy_eV_per_atom": 4.24, "band_gap_eV": 0.36, "gap_is_direct": false, "least_direct_gap_eV": 0.46, "density_g_per_cm3": 9.07, "volume_Å3_per_atom": 11.08, "magnetic_order": "none", "formation_energy_with_spin_orbit_eV_per_atom": -1.332, "band_gap_with_spin_orbit_eV": 0.38, "least_direct_gap_with_spin_orbit_eV": 0.44, "dimensions_of_bonding": 3, "is_polar": false, "nearest_neighbours_Å": {"Ge–O": 1.9, "Tl–O": 2.15}, "neighbours": {"Tl": "8 O (2 at 2.15 and 6 at 2.47 Å, the nearest two 180° apart)", "Ge": "6 O at 1.90 Å [GeO₆ octahedron, angles 85 to 95°]", "O1": "4 Tl at 2.15 Å", "O2": "2 Ge at 1.90 Å (134° apart) and 2 Tl at 2.47 Å"}, "shortest_distances_of_other_pairs_Å": {"Tl–Tl": 3.51, "Tl–Ge": 3.51, "Ge–Ge": 3.51}, "lowest_mixture_of_other_formulas": [{"formula": "GeO2", "space_group": "P4_2/mnm", "share_of_atoms": 0.545, "formation_energy_eV_per_atom": -1.818, "structure_is_from": "the Materials Project"}, {"formula": "Tl2O3", "space_group": "Ia-3", "share_of_atoms": 0.455, "formation_energy_eV_per_atom": -0.783, "structure_is_from": "the Materials Project"}], "energy_above_that_mixture_meV_per_atom": -5}, "notes_on_the_results": {"notes": ["With a gap as narrow as this crystal's, r²SCAN can put the wrong valley lowest, as it does in Ge.", "Through its 8 O, Tl shares edges with 6 Tl and 6 Ge. Through its 6 O, Ge shares edges with 6 Tl, and corners with 6 Ge (Ge–O–Ge 134°).", "Learned potentials relaxed some other structures of this formula and put them higher, and DFT didn't calculate them, so one may still be lower. The nearest are in space groups C2/m and C2/c, and are estimated to lie about 30 and 35 meV per atom higher.", "No moments survive from a start with parallel spins.", "The band gap is indirect, from X to Γ. The least direct gap lies at Γ.", "Spin–orbit coupling changes the gap by at most a third, and on average narrows the direct gaps by under a third of the least one, so the bands are taken not to be inverted by it.", "In r²SCAN, a gap as narrow as this crystal's is often half the real one, or less."]}, "run_times": {"relaxation_and_ground_state": ["The learned potential PET-MAD, first guess at the structure, which DFT may not use (22 atoms): 11 s on 4 vCPUs (Intel Xeon).", "Our DFT code, r²SCAN single point, 5 runs (22 atoms): from 6 s (4×4×4 k-mesh, spin-polarised) to 14 s (6×6×6 k-mesh) on 4 vCPUs, summing to 46 s.", "Our DFT code, r²SCAN relaxation (22 atoms, 4×4×4 k-mesh, 4 steps): 9 s on 4 vCPUs (Intel Xeon Platinum 8375C).", "Our DFT code, r²SCAN single point with band energies, 2 runs (22 atoms, 5×5×5 k-mesh): 7 s (bands at 12 k-points) and 25 s (bands at 29 k-points) on 4 vCPUs.", "Our DFT code, r²SCAN+SOC single point with band energies, 2 runs (22 atoms, 4×4×4 k-mesh): 7 s (bands at 7 k-points) and 17 s (with a search for the band edges over many further k-points) on 16 vCPUs (Intel Xeon).", "Together these used 13 vCPU-minutes."]}}